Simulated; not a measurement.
{"material": "amorphous Ge₂₂Se₅₃Te₂₅", "nominal_atomic_percent": {"Ge": 22.0, "Se": 53.0, "Te": 25.0}, "how_its_cells_were_made": "A learned potential (a NEP) cooled 6 melts of about 100 atoms (starting temperature 1200 K) at 0.7 K/ps, under 0.3 GPa, and another, PET-MAD, annealed them. VASP, in r²SCAN+rVV10 without spin, then relaxed each glass's atoms and volume at 0 K. The melts were cooled under a load, which was chosen to bring six trial glasses near their measured densities. So fast a quench leaves more disorder than a real glass has, and the composition may really crystallise or unmix.", "cell": "Number 5 of 6. One cell's values scatter about the glass's.", "atoms_in_the_cell": {"Ge": 22, "Se": 53, "Te": 25}, "structure": {"method": "A learned potential's quench, last relaxed in r²SCAN+rVV10 by our DFT code.", "cubic_cell_side_angstrom": 14.783, "positions_angstrom": {"Ge": [[13.97, 4.5, 9.04], [0.44, 9.35, 14.3], [5.05, 11.91, 12.2], [12.86, 10.23, 12.65], [0.28, 7.24, 2.28], [4.91, 7.53, 6.15], [4.9, 10.05, 3.85], [5.28, 12.35, 0.5], [2.73, 5.08, 7.96], [2.83, 13.09, 9.5], [3.62, 4.13, 2.19], [7.63, 9.75, 6.5], [10.34, 3.19, 2.64], [2.36, 6.4, 14.29], [12.74, 1.32, 0.76], [14.44, 11.32, 9.62], [3.62, 0.3, 2.38], [8.7, 4.53, 10.81], [11.06, 12.23, 10.52], [7.97, 7.82, 11.95], [2.36, 5.06, 10.87], [9.92, 0.84, 11.62]], "Se": [[9.35, 13.82, 10.13], [3.37, 12.39, 13.84], [13.33, 9.39, 10.46], [3.47, 3.46, 9.51], [6.65, 7.95, 7.75], [5.09, 9.69, 11.31], [1.58, 4.15, 3.48], [5.67, 4.26, 3.44], [14.34, 11.0, 7.25], [14.68, 11.5, 13.49], [1.57, 6.39, 4.12], [7.38, 9.78, 10.73], [4.2, 5.24, 6.12], [12.09, 14.19, 14.27], [2.19, 8.38, 13.01], [0.29, 1.08, 0.86], [1.24, 9.34, 1.74], [7.33, 7.89, 14.25], [5.72, 7.83, 3.97], [11.79, 1.32, 2.92], [8.55, 11.46, 7.87], [2.63, 9.95, 4.64], [8.45, 2.39, 1.44], [12.52, 6.34, 8.83], [9.38, 9.04, 5.05], [2.5, 6.95, 9.4], [0.63, 4.24, 7.14], [1.93, 11.03, 10.31], [3.25, 9.14, 6.76], [12.89, 10.09, 4.15], [12.15, 1.73, 11.43], [12.09, 3.25, 14.25], [9.87, 0.01, 13.87], [0.25, 5.72, 0.41], [3.95, 6.31, 1.26], [2.59, 12.76, 7.15], [5.04, 13.43, 10.33], [3.55, 4.95, 12.88], [10.35, 5.33, 12.33], [9.87, 4.11, 4.76], [3.67, 2.17, 0.8], [13.1, 8.29, 13.97], [0.04, 4.74, 11.28], [10.27, 7.51, 11.43], [13.25, 13.23, 10.4], [6.11, 11.33, 5.49], [6.8, 5.95, 11.03], [9.51, 4.49, 8.58], [5.82, 14.12, 2.03], [10.78, 11.33, 12.72], [1.5, 0.21, 9.98], [6.96, 12.27, 13.58], [5.23, 10.18, 1.51]], "Te": [[12.37, 4.34, 5.36], [6.37, 1.91, 7.45], [12.57, 6.88, 6.29], [7.72, 2.24, 11.57], [10.6, 0.83, 6.84], [2.24, 12.87, 2.11], [12.95, 2.06, 9.02], [2.59, 1.1, 12.12], [9.59, 7.93, 0.59], [0.45, 2.29, 13.31], [10.1, 10.59, 1.17], [8.9, 14.17, 5.15], [7.12, 1.44, 4.81], [7.11, 4.52, 1.35], [3.08, 1.29, 4.75], [12.17, 12.23, 6.85], [12.84, 12.02, 2.41], [12.59, 7.84, 3.0], [10.52, 10.15, 8.96], [7.19, 4.51, 7.55], [4.47, 14.07, 6.03], [8.59, 10.89, 3.41], [14.76, 13.62, 3.59], [13.09, 14.76, 6.05], [11.66, 4.97, 1.29]]}}, "density": {"method": "The volume that VASP's r²SCAN+rVV10 gave after the learned potential's quench.", "known_error": "It was about 4% under the measured density in 32 chalcogenide glasses and films.", "g_per_cm3": 4.61}, "thermal_conductivity": {"method": "Calculated by the harmonic theory of Allen and Feldman, in r²SCAN+rVV10 without spin, by our plane-wave PAW DFT code. That relaxed the cell's atoms again at its volume, to 0.003 eV/Å, and found its force constants by perturbation theory, at 300 eV and Γ. They were interpolated to 4×4×4 wavevectors, with the long-ranged forces of the Born charges. A mode's diffusivity sums its couplings to the others by the heat flux, and we gave that sum's delta function a Gaussian's standard deviation of 0.34 meV, which is four spacings of the lower half of the modes. The modes have Bose–Einstein statistics, and the structure is frozen at every temperature. Anharmonicity, the long free paths of sound waves, any electrons' heat and a film's interfaces are left out.", "known_error": "It usually reads low, and it failed its check on changes. For about 35 chalcogenide glasses and films at room temperature, it gave a median of about 0.75 of the measured value, and 0.6 to 1.15 for eight in ten. Most bulk selenides read about 0.7, as did Ge₂Sb₂Te₅, the best-measured film, while one laboratory's films and two Te-rich glasses mostly read high. It followed the changes among bulk Ge–Ga–Se glasses, but among like tellurides it did worse than assuming none. Other temperatures are unchecked, and many such glasses soften or crystallise below 600 K.", "at_300_k_w_per_m_k": 0.131, "along_x_y_and_z_at_300_k_w_per_m_k": [0.11, 0.128, 0.153], "by_temperature_w_per_m_k": {"100 K": 0.12, "150 K": 0.126, "200 K": 0.129, "250 K": 0.13, "300 K": 0.131, "400 K": 0.131, "500 K": 0.132, "600 K": 0.132}}, "dielectric_response": {"method": "Perturbation theory in r²SCAN+rVV10 by our DFT code, on one shifted k-point, with the ions' part from the harmonic modes at Γ. One soft mode can dominate that part in a cell.", "known_error": "These weren't checked against measurements, and defect levels in a quenched cell's gap can inflate them. In 99 chalcogenide cells the electronic constant was a median 6% above that of a method in VASP, and the static one 9%.", "electronic_dielectric_constant": 8.5, "static_dielectric_constant": 11.6, "mean_born_charges_e": {"Ge": 2.47, "Se": -1.08, "Te": 0.11}}, "run_times": ["r²SCAN+rVV10 relaxation, perturbation theory with a field and Allen–Feldman sums in our DFT code (100 atoms): 1,106 s on 16 vCPUs (AMD EPYC)."]}